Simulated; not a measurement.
{"formula": "LiEuYSe3", "space_group": "C2/m", "property": "band gap", "method": {"name": "HSE06, without phonons or spin–orbit coupling", "program": "our DFT code", "known_error": "In our tests on three rock-salt chalcogenides of divalent europium, HSE06's gap was 1 to 1.5 eV narrower than the measured one, and we have no test on its other compounds."}, "notes": ["Whether the gap is direct is judged in the zone of the magnetic cell, which is twice as large as the crystal's primitive cell and folds its bands.", "With divalent europium this gap depends on the code: VASP's is usually about 0.3 eV narrower than our DFT code's.", "HSE06 with spin–orbit coupling isn't set up here for magnets.", "The remaining notes are on the crystal's structure and ground state.", "r²SCAN can make the volume of a compound of divalent Eu 5% too small.", "r²SCAN can choose the wrong magnetic order in a metal."], "caution": "The crystal's structure or ground state is in some doubt; see the notes after the results.", "values": {"band_gap_eV": 1.09, "gap_type": "direct", "least_direct_gap_eV": 1.09, "band_gap_with_spin_orbit_eV": null}, "structure": {"cell": {"a": 17.626, "b": 4.082, "c": 8.558, "beta": 104.2}, "sites": [["Li", "4i", 0.0026, 0, 0.6992], ["Eu", "4i", 0.366, 0, 0.9339], ["Y", "4i", 0.3337, 0, 0.4103], ["Se", "2a", 0, 0, 0], ["Se", "2d", 0, 0.5, 0.5], ["Se", "4i", 0.1668, 0, 0.3538], ["Se", "4i", 0.1766, 0, 0.8235]], "relaxed_in": "r²SCAN", "starting_structure": "a calculated one from the Open Quantum Materials Database"}, "ground_state": {"method": "r²SCAN", "program": "our DFT code", "energy_above_hull_meV_per_atom": 16, "band_gap_eV": 0.0, "magnetic_order": "antiferromagnetic", "kind_of_order_is_decided_in_this_method": false}, "notes_on_the_results": {"notes": ["The structure was relaxed as a metal's, since r²SCAN leaves it no gap.", "The remaining notes are on the crystal's structure and ground state.", "The magnetic order is undecided, since the lowest states are too close to rank with confidence.", "r²SCAN puts europium's filled 4f states too high, which often closes a gap. In that functional the crystal's electrons nearly fill whole bands, so the real one may well be a semiconductor."]}, "run_times": {"this_property": ["Our DFT code, HSE06 single point with band energies (24 atoms, 30 k-points, bands at 11 k-points, spin-polarised): 2.5 min on 32 vCPUs (Intel Xeon)."]}}